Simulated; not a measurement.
{"formula": "Sc6Mg2Al", "space_group": "P-3m1", "property": "relaxed structure and formation energy", "method": {"name": "r²SCAN", "program": "dft", "known_error": "On alloys and other crystals with few anions or none in our tests, it missed measured formation enthalpies by 0.05 eV per atom and volumes by 1.5% on average. Its competing phases and elements may have used any of our builds. Put on one zero, their energies agreed within 0.13 meV per atom in nine of ten, but about one magnetic run in fifty ended in another state."}, "notes": ["A learned potential took the relaxation's first steps, and DFT finished it. No distortion of lower symmetry was looked for, except any that an order of spins or orbitals brings, so the crystal may be unstable against one.", "The hull is built from a list of measured and predicted phases of these elements, in the same method. Most of those were relaxed by a learned potential and then loosely by DFT, which in a few left the potential's cell as it was.", "In our tests the cohesive energies of 22 transition metals missed by 0.4 eV per atom on average, and a compound carries its elements' errors in proportion.", "The states at the Fermi level are averaged over about 0.1 eV.", "A label such as Sc1 counts that element's sites, in the structure's order.", "The formation energy is relative to hcp Sc (ferromagnetic in r²SCAN, unlike the real metal; the moments lower that metal by about 40 meV per Sc atom), hcp Mg and fcc Al.", "Our list of phases has no other structure of this formula, so none was compared."], "structure": {"cell": {"a": 5.025, "c": 9.385}, "sites": [["Sc", "2c", 0, 0, 0.3133], ["Sc", "2d", "1/3", "2/3", 0.0971], ["Sc", "2d", "1/3", "2/3", 0.7619], ["Mg", "2d", "1/3", "2/3", 0.4322], ["Al", "1a", 0, 0, 0]], "relaxed_in": "r²SCAN", "before_relaxation": {"source": "a calculated one from the Alexandria database", "space_group": "P-3m1", "cell": {"a": 5.017, "c": 9.387}, "sites": [["Sc", "2c", 0, 0, 0.3129], ["Sc", "2d", "1/3", "2/3", 0.0975], ["Sc", "2d", "1/3", "2/3", 0.7618], ["Mg", "2d", "1/3", "2/3", 0.433], ["Al", "1a", 0, 0, 0]]}}, "values": {"formation_energy_eV_per_atom": -0.037, "energy_above_hull_meV_per_atom": 113, "cohesive_energy_eV_per_atom": 3.5, "band_gap_eV": 0.0, "states_at_fermi_level_per_eV_per_atom": 1.04, "unenhanced_sommerfeld_coefficient_mJ_per_K2_per_mol_of_atoms": 2.45, "density_g_per_cm3": 2.79, "volume_Å3_per_atom": 22.8, "magnetic_order": "none", "dimensions_of_bonding": 3, "is_polar": false, "nearest_neighbours_Å": {"Sc–Al": 2.94, "Sc–Sc": 2.99, "Sc–Mg": 3.09}, "neighbours": {"Sc1": "1 Al at 2.94 Å, 7 Sc (3 at 2.99, 1 at 3.50 and 3 at 3.54 Å) and 3 Mg at 3.11 Å", "Sc2": "3 Al at 3.04 Å, 1 Mg at 3.14 Å and 10 Sc at 3.15 to 3.54 Å", "Sc3": "7 Sc (3 at 2.99, 1 at 3.15 and 3 at 3.19 Å) and 4 Mg (1 at 3.09 and 3 at 3.43 Å)", "Mg": "8 Sc at 3.09 to 3.43 Å and 3 Mg at 3.17 Å", "Al": "8 Sc (2 at 2.94 and 6 at 3.04 Å) [cube]"}, "lowest_mixture_of_other_formulas": [{"formula": "Sc4Mg3", "space_group": "I4/mmm", "share_of_atoms": 0.518, "formation_energy_eV_per_atom": -0.036, "structure_is_from": "Alexandria"}, {"formula": "Sc3Al", "space_group": "P6_3/mmc", "share_of_atoms": 0.444, "formation_energy_eV_per_atom": -0.295, "structure_is_from": "the Materials Project"}, {"formula": "Sc", "share_of_atoms": 0.037}], "energy_above_that_mixture_meV_per_atom": 113}, "notes_on_the_results": {"notes": ["No lower state came from starting with parallel or opposed spins."]}, "run_times": {"relaxation_and_ground_state": ["The learned potential PET-MAD, first guess at the structure, which DFT may not use (9 atoms): 12 s on 4 vCPUs (AMD EPYC).", "r²SCAN single point, 20 runs (9 atoms): from 12 s (243 k-points, light settings) to 74 s (243 k-points, spin-polarised, light settings) on 4 vCPUs (Intel Xeon), summing to 14 min.", "r²SCAN relaxation (9 atoms, 243 k-points, 5 steps): 9 s on 16 vCPUs (Intel Xeon).", "r²SCAN single point with band energies (9 atoms, 243 k-points, bands at 157 k-points): 5 s on 16 vCPUs (AMD EPYC).", "Together these used 62 vCPU-minutes."]}}